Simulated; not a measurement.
{"formula": "C24H30Cd2N2O10", "space_group": "P-1", "property": "orbital make-up of the electronic states", "method": {"name": "r²SCAN+rVV10, with Löwdin's projections of the states", "program": "our DFT code", "known_error": "In our tests on 61 crystals, our DFT code and VASP agreed within 0.05 eV on a centre and 1 point on a share nine times in ten, but another choice of orbitals often changes a share by 10 to 60% of itself, and typically moves a centre by 0.1 eV, or by 0.3 for an early metal's d and 0.7 for a metal's p."}, "notes": ["Our DFT code projects the states on free atoms' orbitals, made orthogonal by Löwdin's method, and our own script averages over energy, so counts and shares are approximate.", "A shell's centre is the mean energy of the middle 80% of its filled states, over all its element's atoms, and its marks are the means around their 10% and 90% points. Its count includes its share of the bonds, so a formally empty shell has one too.", "What a shell has below the lowest energy that is counted, as in the 2s bands of N, O and F, is left out, so its count can be short.", "In our tests against measurement (in arXiv:1505.05245 and arXiv:2007.11150), r²SCAN put the d states of Zn and Cd 1.6 to 3.2 eV too high.", "Energies are from the valence-band top, and states are counted down to −12 eV, or −17 for Cd 4d. A shell may have gaps between its marks, so its centre is a mean and needn't be a level. Weight in a distant band can pull a mark far out, and the centre too.", "The shares of the highest filled and the lowest empty state are means over any states that are degenerate with them. Those within 0.3 eV can differ, since a flatter band nearby can outweigh that state.", "The rest of the states lies in shells that aren't named, such as most elements' outer s, or in no orbital, as between the atoms. Most metals' empty p shells aren't projected on, so their neighbours' counts and shares take in part of that weight.", "The remaining notes are on the crystal's structure and ground state.", "The gap in r²SCAN+rVV10 is typically 20 to 30% too narrow, by our tests."], "caution": "The crystal's structure or ground state is in some doubt; see the notes after the results.", "values": {"filled_shells": {"N 2p": {"electrons_per_atom": 3.9, "centre_eV": -4.82, "lower_mark_eV": -9.9, "upper_mark_eV": -0.6}, "H 1s": {"electrons_per_atom": 0.6, "centre_eV": -5.38, "lower_mark_eV": -9.4, "upper_mark_eV": -2.7}, "Cd 4d": {"electrons_per_atom": 10.0, "centre_eV": -6.52, "lower_mark_eV": -7.2, "upper_mark_eV": -4.8}, "C 2p": {"electrons_per_atom": 2.7, "centre_eV": -4.66, "lower_mark_eV": -8.5, "upper_mark_eV": -1.0}, "O 2p": {"electrons_per_atom": 4.8, "centre_eV": -3.49, "lower_mark_eV": -7.5, "upper_mark_eV": -0.9}}, "shares_within_0.3_eV_of_the_valence_band_top_percent": {"C 2p": 38, "N 2p": 26, "O 2p": 24, "H 1s": 4, "Cd 4d": 3, "the rest": 6}, "shares_within_0.3_eV_of_the_conduction_band_bottom_percent": {"C 2p": 79, "H 1s": 6, "O 2p": 4, "the rest": 11}, "shares_of_the_highest_filled_state_percent": {"N 2p": 36, "O 2p": 29, "C 2p": 20, "Cd 4d": 4, "H 1s": 4, "the rest": 6}, "shares_of_the_lowest_empty_state_percent": {"C 2p": 80, "H 1s": 6, "O 2p": 5, "the rest": 9}}, "structure": {"cell": {"a": 5.774, "b": 9.595, "c": 12.043, "alpha": 106.26, "beta": 108.92, "gamma": 91.7}, "sites": [["N", "2i", 0.0165, -0.0025, 0.3815], ["H", "2i", 0.0417, 0.3745, 0.3085], ["H", "2i", 0.0968, 0.7939, 0.5793], ["H", "2i", 0.038, 0.3758, 0.9437], ["H", "2i", 0.1615, 0.0502, 0.6717], ["H", "2i", 0.1374, 0.792, 0.3776], ["H", "2i", 0.1757, 0.4463, 0.1552], ["H", "2i", 0.2021, 0.8919, 0.9404], ["H", "2i", 0.1858, 0.1891, 0.5272], ["H", "2i", 0.1911, 0.5483, 0.5383], ["H", "2i", 0.3096, 0.8502, 0.8317], ["H", "2i", 0.3281, 0.9414, 0.501], ["H", "2i", 0.4516, 0.4625, 0.5797], ["H", "2i", 0.3221, 0.1911, 0.9448], ["H", "2i", 0.423, 0.6731, -0.0107], ["H", "2i", 0.53, 0.352, 0.7409], ["Cd", "2i", 0.1855, 0.0563, 0.2504], ["C", "2i", -0.0014, 0.1343, 0.4715], ["C", "2i", 0.0215, 0.4917, 0.1782], ["C", "2i", 0.0548, 0.5498, 0.7362], ["C", "2i", 0.0997, 0.4095, 0.878], ["C", "2i", 0.1364, 0.8944, 0.446], ["C", "2i", 0.2554, 0.4945, 0.7073], ["C", "2i", 0.345, 0.5422, 0.6184], ["C", "2i", 0.3024, 0.3536, 0.8512], ["C", "2i", 0.3763, 0.3965, 0.7649], ["C", "2i", 0.4143, 0.8469, 0.1421], ["C", "2i", 0.5036, 0.6907, 0.6706], ["C", "2i", 0.4461, 0.2584, 0.922], ["O", "2i", 0.1965, 0.9106, 0.8628], ["O", "2i", 0.2163, 0.8815, 0.0772], ["O", "2i", 0.4079, 0.2693, 0.4005], ["O", "2i", 0.5469, 0.7692, 0.7806], ["O", "2i", 0.5039, 0.0976, 0.7422]], "relaxed_in": "r²SCAN+rVV10", "starting_structure": "a measured one from the Crystallography Open Database"}, "ground_state": {"method": "r²SCAN+rVV10", "program": "our DFT code", "energy_above_hull_meV_per_atom": 117, "magnetic_order": "none"}, "notes_on_the_results": {"notes": ["The remaining notes are on the crystal's structure and ground state.", "The crystal's relaxation moved far from the starting structure.", "Its volume ends 7% smaller than in the measured structure from which it began. The calculation leaves out thermal and zero-point expansion."]}, "run_times": {"this_property": ["Our DFT code, r²SCAN+rVV10 single point with density of states (68 atoms, 45 k-points, 300-point k-mesh for the density of states): 3.0 min on 16 vCPUs (AMD EPYC)."]}}